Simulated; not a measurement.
{"formula": "BaAl2O4", "space_group": "P6_3", "property": "vacancy", "of": {"defect": "Al vacancy", "charge": 0}, "method": {"name": "r²SCAN supercell, relaxed in a fixed cell", "program": "dft", "known_error": "In 25 pure metals the vacancy's energy was 0.3 eV from the measured one on average and up to 1.1 eV off, and five vacancies other than O's in compounds with a gap were 0.2 to 1.1 eV too low; no alloy or metallic compound was checked, and of magnetic compounds only two oxides, whose O vacancies were 0.3 and 0.9 eV too high."}, "notes": ["Only the neutral defect was calculated, though in a crystal with a gap a charged one may cost less.", "An element's sites are numbered in the order in which the structure lists them.", "The remaining notes are on the crystal's structure and ground state.", "The gap in r²SCAN is typically 20 to 30% too narrow, by our tests."], "structure": {"cell": {"a": 10.458, "c": 8.789}, "sites": [["Ba", "2a", 0, 0, 0], ["Ba", "6c", 0.0077, 0.5009, 0.0121], ["Al", "2b", "1/3", "2/3", 0.2018], ["Al", "2b", "1/3", "2/3", 0.8009], ["Al", "6c", 0.1539, 0.3281, 0.7048], ["Al", "6c", 0.1552, 0.3311, 0.3181], ["O", "2b", "1/3", "2/3", 1.0013], ["O", "6c", -0.0031, 0.8197, 0.7342], ["O", "6c", -0.0004, 0.3136, 0.8006], ["O", "6c", 0.1112, 0.3212, 0.5114], ["O", "6c", 0.1818, 0.6846, 0.7439], ["O", "6c", 0.1792, 0.5009, 0.2565]], "relaxed_in": "r²SCAN", "starting_structure": "a measured one from the Crystallography Open Database"}, "values": {"formation_energy_with_its_atom_put_in_its_element_eV": null, "element_as": null, "change_of_net_moment_muB": null}, "ground_state": {"method": "r²SCAN", "program": "dft", "energy_above_hull_meV_per_atom": 0, "magnetic_order": "none"}, "notes_on_the_results": {"notes": ["Its energy isn't settled. Of the 81 atoms over 5.0 Å away, it moves 4 by more than the 0.5 Å that is allowed. The largest such move is O's 0.70 Å, so the supercell may be too small for it, or the crystal unstable. In a supercell of 112 atoms that repeats every 10.5 Å, the calculation gave 12.45 eV for the vacancy on Al4, against fcc Al (space group Fm-3m). The cell's net moment changed by 1.00 μB. A lone vacancy's energy in this crystal may be very different, so nothing here counts as a value. A learned potential (PET-OMat) gave DFT its first guess. Ten further starting structures for DFT, on three of the sites, had a new bond between two of the vacancy's anions. One of those gave the lowest form. Such a starting structure might lower another site too."]}, "run_times": {"this_property": ["The learned potential PET-OMat, relaxations of a supercell with a vacancy (111 atoms, 4 defect positions): 6.3 min on 16 vCPUs (AMD EPYC).", "r²SCAN relaxation in a fixed cell, 45 runs (2×2×2 k-mesh): from 43 s (111 atoms, 6 steps) to 5.9 min (111 atoms, spin-polarised, 15 steps) on 16 vCPUs (AMD EPYC), summing to 2.4 h.", "r²SCAN single point, 59 runs: from 25 s (56 atoms, 36 k-points) to 4.3 min (111 atoms, 18 k-points, spin-polarised) on 16 vCPUs (AMD EPYC), summing to 1.9 h.", "r²SCAN single point (56 atoms, 16 k-points): 26 s on 4 vCPUs (AMD EPYC).", "Together these used 71 vCPU-hours.", "Its runs, timed or not, include those on the perfect crystal, but not any shared ones behind its element's energy."]}}